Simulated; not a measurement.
{"property": "core-level binding energies and their shifts (XPS)", "surface": "AlN(10-10), with one F on each top Al and one H on each top N", "species": "SiH2Cl2 (dichlorosilane), after a reaction on the surface. It is split into ClFH2Si (with F from the slab, with no bond to the surface) and Cl (bonded to the surface's Al). Within the adsorbate 1 Si–Cl bond opened. Within the slab 1 Al–F bond opened.", "structure_from": "r²SCAN+rVV10 in our DFT code relaxed it, after a search with a learned potential. That search was for the whole adsorbate and met this product on the way, so other products may lie lower, and the barrier to it wasn't calculated. In that functional it lies at -0.71 eV from the clean slab and the free adsorbate.", "series": ["Core levels of the products of the adsorption of the chlorosilanes on AlN(10-10), with one F on each top Al and one H on each top N, changing the number of Cl", "Core levels of the products of the adsorption of SiH2Cl2 on AlN(10-10), changing how the surface is ended"], "slab": "The slab was cut from the bulk crystal, with 4 bilayers and the same ending on its back. That and the lowest 2 bilayers are held. The best arrangements from annealing with the learned potential PET-MAD-S were at most 0.01 eV lower in DFT. Here its cell has 48 Al, 48 N, 12 F, 14 H, Si and 2 Cl in all, on 0.93 nm², which makes 1.08 of the added species per nm².", "definition": "A binding energy is the energy that takes one electron out of that atom's core shell, with the other electrons relaxed and the nuclei held, as in the main line of an X-ray photoelectron spectrum (XPS). It counts from the clean face's vacuum level, with the substrate's own lines held where they are on the clean face, as spectra are aligned in practice. A measured spectrum counts from the sample's Fermi level, and so lies several eV lower, so it's the distances between the lines here, the substrate's included, that compare with one. A shift is this line less the other, so that a positive one is a higher binding energy. Its initial-state part is the change in the depth of the shell's Kohn–Sham level without a hole, and its final-state part is the rest, which is negative where the hole is better screened. Satellites, multiplets and vibrations are left out.", "method": "Plane-wave PAW DFT in VASP 6.6.1, in r²SCAN, HSE06 and PBEsol, all on that one structure, with a cutoff of 450 eV, real-space projectors, Gaussian smearing of 0.05 eV, the Γ point, and the Coulomb kernel cut off across the vacuum. The PAW files are Al_GW, N_GW, F, H, Si_GW and Cl_GW. Each energy is the difference of two self-consistent total energies, with and without the hole (ΔSCF). The hole is spherical and has no spin, and the rest of the core is frozen. The runs have no spin. The electron leaves the slab. Our own classical correction turns the thin slab, with a hole in every cell, into a thick solid with one hole. It treats the hole as a charge in a layered dielectric (after Komsa and Pasquarello, Phys. Rev. Lett. 110, 095505, 2013), whose permittivity is the slab's own answer to a field in r²SCAN. With a hole the bands' fillings are held, with few or no empty bands, so VASP's warnings of too few bands and of their order are expected. The energy is minimised until a step gains under 3 meV, or for at most 16 steps (twice, if those still gain over 30), in PBEsol from the ground state's orbitals, and then in each other functional from the last one's. That aims at the state which grows out of the ground state, though where the hole pulls an empty level down, electrons can drift into it. Charges are Bader's, from critic2, and count the hole's own. They're only a rough guide to a shift, since a hole makes its atom's basin swell, and the border between two atoms of one element moves easily. So a species' gain of Bader electrons overstates what the hole draws from the slab, most of all where its atom is bonded to the surface. A bond here is a distance within about 0.4 Å of the sum of two covalent radii. For H that is 0.3 Å, so a line's fragment may be named without an H that bridges to the surface.", "scale": "The calculation gives only differences, so each functional is made to match one measured line of each element, which no shift depends on: Si 2p3/2 at 107.1 eV in SiH4 gas (our estimate from the 107.3 eV that Ozaki et al., 2016 give for Si 2p, which we take for the doublet's centre); Cl 2p3/2 at 207.39 eV in HCl gas (as given by Beach, 1985); Al 2p3/2 at 72.7 eV from the Fermi level in aluminium (as given by Preobrajenski et al., 2021), with HSE06 made to match r²SCAN on AlCl3 gas instead; F 1s at 694.31 eV in HF gas (as given by Beach, 1985); N 1s at 405.52 eV in NH3 gas (as given by Jana and Herbert, 2023). ", "known_errors": "Our lab check was on OH, water and small molecules on oxides, half of them on TiO₂. r²SCAN missed 14 measured shifts between two lines of one element in one sample by 0.30 eV on average, or 11% of their mean size (HSE06 by 0.31 eV and PBEsol by 0.29 eV), and by 1.1 at most, and had the right sign in 14 of the 14 of 0.2 eV or more. It missed 4 distances between lines of unlike elements by 0.34 eV on average, or 0.16% (HSE06 by 0.26 eV and PBEsol by 0.53 eV), and by 0.5 at most. That met our own marks. It had no case like this one, with such a species on this sort of substrate, so these values' errors may be larger. The scale of Al is set in a metallic crystal, and carries over to other materials less well. On such scales r²SCAN's binding energies of gases were off from measurements by -0.1 to +0.1 eV for Sn, -1.2 to -0.3 eV for Ti, -1.1 to -0.3 eV for Cr, +0.3 to +0.4 eV for Fe and +0.2 to +0.9 eV for Co (at most 0.3%), and no other element was tested. A distance between such a line and another element's has that error too, and shifts between like compounds should be surer. On the molecules by which we chose the PAW files, r²SCAN's shifts differed on average from those of all-electron PySCF, whose whole core relaxes, by 0.18 eV for Si (7%; 6 molecules; 0.11 eV in the final-state part alone), 0.09 eV for Cl (3%; 7 molecules; 0.03 eV in the final-state part alone), 0.15 eV for Al (6%; 6 molecules; 0.09 eV in the final-state part alone), 0.03 eV for F (3%; 8 molecules; 0.01 eV in the final-state part alone) and 0.04 eV for N (1%; 8 molecules; 0.02 eV in the final-state part alone). In tests on a few insulators and semiconductors, a line moved by 0.03 eV on average and 0.16 at most with the holes twice as far apart, at the same coverage (21 holes, in PBEsol); by 0.03 eV on average and 0.10 at most with a thicker slab (9 holes, in PBEsol); by 0.01 eV on average and 0.08 at most with a finer k-mesh (15 holes, in PBEsol); by 0.03 eV on average and 0.13 at most with a cutoff of 600 eV and exact projectors (9 holes, in r²SCAN). Between our thin slabs of one compound, the distance of the substrate's own lines from each other varies by up to about 0.4 eV (0.7 in SrTiO₃). No shift of a surface species from a free molecule was checked against measurements, and such a one also has the error of the face's vacuum level. The lines are for this coverage, and include the field of the species in the other cells. In three PBEsol tests outside metals, a quarter of the coverage moved a line by 0.14 to 0.37 eV, or 14 to 27% of the species' change to the vacuum level. A line also depends on its structure: bonds 0.02 Å shorter moved one molecule's Hf 4f by 0.22 eV.", "substrate": {"about": "Its own lines are of a hole on one atom near the clean slab's middle, which is only 6 Å under its outermost atoms, moved by their initial-state shifts to the mean of that element's atoms there.", "binding_energy_eV": {"Al 2p3/2": {"r²SCAN": 80.05, "HSE06": 80.03, "PBEsol": 79.81}, "N 1s": {"r²SCAN": 403.44, "HSE06": 403.57, "PBEsol": 403.5}}, "electronic_permittivity_in_the_slab's_middle_in_r²SCAN": 4.1, "change_of_the_vacuum_level_from_the_clean_face's_in_r²SCAN_eV": -0.69}, "lines": [{"line": "Si 2p3/2", "atom": "Si1", "which_is": "Si in ClH2Si, bonded to 2 H and Cl, and to F of the surface", "atoms_like_it_with_itself": 1, "bond_lengths_ang": {"H": [1.47, 1.47], "Cl": [2.04], "surface F": [1.6]}, "height_over_the_clean_face's_outermost_heavy_atom_ang": 2.3, "binding_energy_eV": {"r²SCAN": 109.03, "HSE06": 109.09, "PBEsol": 108.83}, "shifts": [{"from": "free SiH2Cl2's Si bonded to 2 H and 2 Cl", "eV": {"r²SCAN": 0.18, "HSE06": 0.2, "PBEsol": 0.09}, "initial-state_part_in_r²SCAN_eV": 0.73, "final-state_part_in_r²SCAN_eV": -0.55}], "in_r²SCAN": {"bader_charge_without_and_with_the_hole_e": [2.86, 2.32], "species'_gain_of_bader_electrons_with_the_hole": 0.19, "correction_for_the_hole's_images_already_included_eV": 4.22}}, {"line": "Cl 2p3/2", "atom": "Cl2", "which_is": "Cl, bonded to Al of the surface", "atoms_like_it_with_itself": 1, "bond_lengths_ang": {"surface Al": [2.12]}, "hydrogen_bonds": ["accepted from N, 2.53 Å from the H"], "height_over_the_clean_face's_outermost_heavy_atom_ang": 0.5, "binding_energy_eV": {"r²SCAN": 205.24, "HSE06": 205.25, "PBEsol": 205.19}, "shifts": [{"from": "free SiH2Cl2's Cl bonded to Si", "eV": {"r²SCAN": -1.22, "HSE06": -1.19, "PBEsol": -1.26}, "initial-state_part_in_r²SCAN_eV": 0.13, "final-state_part_in_r²SCAN_eV": -1.35}], "in_r²SCAN": {"bader_charge_without_and_with_the_hole_e": [-0.8, 0.02], "species'_gain_of_bader_electrons_with_the_hole": 0.16, "correction_for_the_hole's_images_already_included_eV": 3.74}}, {"line": "Cl 2p3/2", "atom": "Cl3", "which_is": "Cl in ClH2Si, bonded to Si", "atoms_like_it_with_itself": 1, "bond_lengths_ang": {"Si": [2.04]}, "height_over_the_clean_face's_outermost_heavy_atom_ang": 1.9, "binding_energy_eV": {"r²SCAN": 206.29, "HSE06": 206.28, "PBEsol": 206.22}, "shifts": [{"from": "free SiH2Cl2's Cl bonded to Si", "eV": {"r²SCAN": -0.17, "HSE06": -0.15, "PBEsol": -0.24}, "initial-state_part_in_r²SCAN_eV": 0.74, "final-state_part_in_r²SCAN_eV": -0.91}], "in_r²SCAN": {"bader_charge_without_and_with_the_hole_e": [-0.74, 0.04], "species'_gain_of_bader_electrons_with_the_hole": 0.1, "correction_for_the_hole's_images_already_included_eV": 4.16}}, {"line": "Al 2p3/2", "atom": "Al4", "which_is": "surface Al bonded to 3 N, and to Cl of the species", "atoms_like_it_with_itself": 1, "bond_lengths_ang": {"N": [1.89, 1.89, 1.89], "species Cl": [2.12]}, "height_over_the_clean_face's_outermost_heavy_atom_ang": -1.5, "binding_energy_eV": {"r²SCAN": 80.41, "HSE06": 80.39, "PBEsol": 80.14}, "shifts": [{"from": "the substrate's own line", "eV": {"r²SCAN": 0.35, "HSE06": 0.36, "PBEsol": 0.34}, "initial-state_part_in_r²SCAN_eV": 0.16, "final-state_part_in_r²SCAN_eV": 0.19}], "in_r²SCAN": {"bader_charge_without_and_with_the_hole_e": [2.4, 2.67], "correction_for_the_hole's_images_already_included_eV": 3.51}}, {"line": "F 1s", "atom": "F5", "which_is": "surface F bonded to Si of the species", "atoms_like_it_with_itself": 1, "bond_lengths_ang": {"species Si": [1.6]}, "hydrogen_bonds": ["accepted from N, 2.17 Å from the H"], "height_over_the_clean_face's_outermost_heavy_atom_ang": 0.9, "binding_energy_eV": {"r²SCAN": 692.96, "HSE06": 692.87, "PBEsol": 692.83}, "in_r²SCAN": {"bader_charge_without_and_with_the_hole_e": [-0.85, -0.04], "correction_for_the_hole's_images_already_included_eV": 4.01}}], "agreement_of_the_functionals": {"shifts_whose_sign_they_agree_on": 3, "shifts_whose_sign_they_disagree_on": 0, "other_shifts_within_0.1_eV_of_zero_in_one_or_more": 1, "their_mean_span": "0.07 eV, or 15% of the shifts' mean size"}, "clean_face's_top_atoms'_binding_energies_in_r²SCAN_eV": ["F bonded to Al, 0.0 Å deep: 691.27", "Al bonded to F and 3 N, 1.6 Å deep: 80.33", "Al bonded to 4 N, 2.5 Å deep: 80.26"], "structure": {"about": "In Å, with z along the outward normal. The atoms with lines are numbered, and the rest of the species and the slab's nearest atoms follow.", "cell_ang": [[10.556, 0.0, 0.0], [-4.685, 8.773, 0.0], [0.0, 0.0, 26.0]], "atoms": ["Si1 0.00 0.00 0.00", "Cl2 2.38 3.88 -1.77", "Cl3 1.92 0.58 -0.37", "Al4 2.11 4.34 -3.82", "F5 -0.60 -0.55 -1.38", "H 0.02 -1.12 0.95", "H -0.80 1.15 0.43", "N 1.02 3.08 -4.73", "N 3.75 4.54 -4.74", "N 1.21 6.00 -3.90", "H 3.82 7.76 -2.93", "H 0.66 0.43 -2.94", "H 1.05 6.31 -2.94", "H 3.40 1.88 -2.92", "N 3.96 7.44 -3.89", "F -0.41 2.30 -2.27", "N 0.83 0.13 -3.90", "F 2.76 9.65 -2.27", "Al 4.63 2.89 -4.73", "Al 1.90 1.43 -4.74", "Al 2.29 7.28 -4.74", "Al -0.45 5.81 -4.74", "F 5.21 5.26 -2.29", "Al 4.86 5.78 -3.83", "Al 0.74 3.60 -6.53", "Al 3.47 5.06 -6.53", "Al -0.63 2.84 -3.83", "N 3.57 1.59 -3.89", "F 2.01 -2.09 -2.30", "Al -0.84 -0.04 -4.74", "Al 1.72 -1.54 -3.84"]}, "run_times": ["the ground state of a slab in VASP, in PBEsol and then r²SCAN and then HSE06, with its answer to a field (125 atoms): 911 s on 16 vCPUs (AMD EPYC).", "a core hole of a slab in VASP, in PBEsol and then r²SCAN and then HSE06, 5 runs (125 atoms): 415 to 543 s each on 16 vCPUs (AMD EPYC, Intel Xeon)."]}